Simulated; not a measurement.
{"formula": "Tl2HgUI6", "space_group": "P1", "property": "magnetic ground state among collinear orders", "method": {"name": "r²SCAN+U (U = 1 eV on uranium)", "program": "dft", "known_error": "On oxides and halides of Ce and uranium we have tested it on only two measured magnets, which are too few to give its error."}, "notes": ["The moments are spins alone, and a site's is that within a sphere whose radius is about 0.4 of its atom's shortest bond.", "A label such as I6 counts that element's sites, in the structure's order.", "The values with spin–orbit coupling rest on a further run, with no atom moved and the spins started along c. All the others leave it out. A small change in an actinide's spin doesn't show that the coupling matters little.", "The moments on uranium are the spins alone, without the orbital moment, which opposes the spin and is usually as large or larger. The real moments on uranium, and their order, may be quite different, or they may vanish.", "In our tests on UO₂, CeO₂ and CeF₃, the gap in r²SCAN+U was about 1 to 3 eV too narrow (against the measured gaps in Chen and Kaltsoyannis, J. Phys. Chem. C 126, 11426, 2022; Lukens et al., Chemical Science, 2023; and Itoh et al., Journal of Luminescence, 2009)."], "caution": "Some of these results are doubtful; see the notes after them.", "values": {"magnetic_order": "ferromagnetic", "kind_of_order_is_decided_in_this_method": false, "net_moment_μB_per_formula_unit": 2.0, "magnetisation_T": 0.047, "site_moments_μB": {"U": 2.06, "I6": -0.04, "I2": -0.04, "I5": -0.04, "I1": -0.04}, "with_spin_orbit": {"sizes_of_spin_moments_μB": {"U": 1.94}, "net_spin_moment_μB_per_formula_unit": 1.92}, "without_it_on_the_same_k_points": {"sizes_of_spin_moments_μB": {"U": 2.06}, "net_spin_moment_μB_per_formula_unit": 2.0}}, "structure": {"cell": {"a": 8.037, "b": 8.235, "c": 8.804, "alpha": 70.86, "beta": 79.11, "gamma": 65.58}, "sites": [["Tl", "1a", 0, 0, 0], ["Tl", "1a", 0.3318, 0.577, 0.4301], ["Hg", "1a", 0.9293, 0.9186, 0.4333], ["U", "1a", 0.3499, 0.372, 0.9543], ["I", "1a", 0.0544, 0.5279, 0.1941], ["I", "1a", 0.0648, 0.4012, 0.7562], ["I", "1a", 0.3184, 0.762, 0.7474], ["I", "1a", 0.3865, 0.9781, 0.148], ["I", "1a", 0.631, 0.359, 0.1443], ["I", "1a", 0.6468, 0.2109, 0.7161]], "relaxed_in": "r²SCAN+U (U = 1 eV on uranium)", "starting_structure": "a calculated one from the Alexandria database"}, "ground_state": {"method": "r²SCAN+U", "program": "dft", "energy_above_hull_meV_per_atom": 75}, "notes_on_the_results": {"notes": ["The crystal's relaxation moved far from the starting structure.", "The crystal's relaxation began in space group R3 with 10 atoms in the primitive cell, and didn't keep that symmetry.", "The magnetic order is undecided, since the lowest states are too close to rank with confidence. One of them has opposed spins and no net moment, and the values are for another. The spins lie 8.0 Å or more apart and hardly couple, so they would be paramagnetic at all but the lowest temperatures.", "This is the lowest state found from 13 collinear starts. With the full k-points, and relaxed only where that promised a gain, the best other state, in which the share of U–U pairs that are opposed is all at 8.04 Å, all at 8.23 Å and all at 8.80 Å, lies within 0.1 meV per U of it.", "The electrons with a U may settle in several states, and this is the lowest that a search found in this cell. The orbitals with a U have less symmetry than the starting structure, and the atoms were free to follow. An order of f orbitals can distort a crystal far more here than it really does."]}}